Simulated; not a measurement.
{"formula": "NaZnAsS3", "space_group": "P2_1/m", "property": "spin–orbit splittings at the band edges", "method": {"name": "r²SCAN with spin–orbit coupling", "program": "dft", "known_error": "In our tests on 11 semiconductors with no atom heavier than tellurium, r²SCAN's split-off energies were typically 5% under the measured ones (in Carrier and Wei, arXiv:cond-mat/0403409), while its gaps are usually too narrow, and its spin splittings have had only one test against measurement (Sakano et al., arXiv:1205.3005)."}, "notes": ["The bands, and so the gap, were made self-consistent with spin–orbit coupling, with no atom moved.", "The crystal has an inversion, which with time reversal keeps every level twofold, so no band's spins are split.", "Coordinates of k are in the reciprocal axes of the conventional cell.", "The remaining notes are on the crystal's structure and ground state.", "The gap in r²SCAN+rVV10 is typically 20 to 30% too narrow, by our tests."], "caution": "The crystal's structure or ground state is in some doubt; see the notes after the results.", "structure": {"cell": {"a": 7.082, "b": 3.738, "c": 9.897, "beta": 103.09}, "sites": [["Na", "2e", 0.1248, 0.25, 0.1735], ["Zn", "2e", 0.8508, 0.25, 0.416], ["As", "2e", 0.4263, 0.25, 0.8393], ["S", "2e", 0.521, 0.25, 0.3145], ["S", "2e", 0.7167, 0.25, 0.9862], ["S", "2e", 0.9919, 0.25, 0.6546]], "relaxed_in": "r²SCAN+rVV10", "starting_structure": "a calculated one from the Alexandria database"}, "values": {"r²SCAN_gap_without_the_coupling_eV": 1.52, "r²SCAN_gap_with_the_coupling_eV": 1.51, "valence_top_at": "near k = (0, 0.12, 0.5)", "conduction_bottom_at": "zone-boundary point k = (0, 0, 0.5)", "valence_spin_splitting_meV": 0, "valence_spin_splitting_coefficient_α_eV_Å": 0, "conduction_spin_splitting_meV": 0, "conduction_spin_splitting_coefficient_α_eV_Å": 0}, "ground_state": {"method": "r²SCAN+rVV10", "program": "dft", "energy_above_hull_meV_per_atom": 103, "magnetic_order": "none"}, "notes_on_the_results": {"notes": ["Without the coupling, neither edge is a threefold level that lies clear of the other bands, so no split-off energy is given.", "The remaining notes are on the crystal's structure and ground state.", "The crystal's relaxation moved far from the starting structure.", "The crystal's strongest bonds, judged by their lengths, formed layers before its relaxation, and now form a three-dimensional network."]}, "run_times": {"this_property": ["r²SCAN single point, 2 runs (12 atoms): 11 s (36 k-points) and 24 s (144 k-points) on 4 vCPUs (Intel Xeon).", "r²SCAN single point with band energies (12 atoms, 36 k-points, bands at 85 k-points): 16 s on 16 vCPUs (Intel Xeon).", "r²SCAN single point with band energies (12 atoms, 36 k-points, bands at 48 k-points): 11 s on 4 vCPUs (Intel Xeon).", "r²SCAN+SOC single point with band energies (12 atoms, 36 k-points, with a search for the band edges over many further k-points): 15 s on 16 vCPUs (Intel Xeon).", "Together these used 11 vCPU-minutes."]}}